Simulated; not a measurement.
{"formula": "K2CdVCl6", "space_group": "Fm-3m", "property": "refractive index and optical absorption", "method": {"name": "r²SCAN+U+rVV10 by independent particles, moved to HSE06's gap, without excitons, local fields, phonons or spin–orbit coupling", "program": "dft", "known_error": "We have no test on magnets, and in our tests on 54 other crystals with direct gaps over 1.2 eV, it missed the refractive index measured below the gap by 3% on average."}, "notes": ["In a magnet one shift for all transitions is crude, and those within an ion's own shell, which colour many such crystals, are missing.", "The onsets share the error of HSE06's gap. In our tests on 44 magnetic insulators of 3d metals, HSE06 missed the measured gap, mostly an edge of absorption, by 0.7 eV on average, and was usually too wide.", "The remaining notes are on the crystal's structure and ground state.", "In our tests on five chlorides and bromides, the gap in r²SCAN with a U was up to 1.5 eV too narrow.", "r²SCAN+U+rVV10 can choose the wrong magnetic order, or give one to a crystal that really has none."], "caution": "Some of these results are doubtful; see the notes after them.", "values": {"refractive_index_at_long_wavelengths": 1.73, "electronic_permittivity": 2.99, "refractive_index_at_589_nm": 1.76, "abbe_number": 39, "onset_of_direct_absorption_at_1_per_μm_eV": 5.38, "onset_above_band_gap_eV": 2.44, "onset_of_direct_absorption_at_10_per_μm_eV": 5.85, "direct_absorption_at_589_nm_per_μm": 0, "efficiency_of_an_ideal_solar_cell_0.5_μm_thick_by_direct_absorption_percent": 0.1}, "structure": {"cell": {"a": 10.097}, "sites": [["K", "8c", 0.25, 0.25, 0.25], ["Cd", "4a", 0, 0, 0], ["V", "4b", 0.5, 0.5, 0.5], ["Cl", "24e", 0.2552, 0, 0]], "relaxed_in": "r²SCAN+U+rVV10 (U = 1 eV on V)", "starting_structure": "a calculated one from the Open Quantum Materials Database"}, "ground_state": {"method": "r²SCAN+U+rVV10", "program": "dft", "energy_above_hull_meV_per_atom": 58, "magnetic_order": "antiferromagnetic"}, "notes_on_the_results": {"notes": ["Every transition is moved up by 0.90 eV, which makes the least direct gap 2.94 eV, as in HSE06. That is also its band gap.", "The transition across r²SCAN+U+rVV10's least direct gap is forbidden or nearly so: its Kane energy 2|p|²/m is under 0.01 eV. The first transition at that point whose mean Kane energy is 1 eV or more lies 2.73 eV higher.", "Direct absorption that is under 1 per μm, but can still matter in a thick piece, begins at the least direct gap of 2.94 eV.", "The polarisations' onsets lie close together: their spread, from where one reaches 1 per μm to where all do, is 0.02 eV.", "Up to 10 eV, the mean ε₂, smoothed by 0.1 eV, has peaks of 1.7 at 6.2 eV and 3.8 at 8.1 eV.", "Sunlight (AM1.5G) offers 2.2 mA/cm² above the band gap of 2.94 eV, of which a film 500 nm thick on a mirror, with no reflection at its front, absorbs 0.1. With only the radiative loss of a perfect absorber with that gap, a film's efficiency would be 0.1%.", "The order of its spins splits polarisations that the given structure makes alike, so the spread of the onsets is unsure, and the birefringence may owe something to that order.", "The remaining notes are on the crystal's structure and ground state.", "The spins lie 7.1 Å or more apart and hardly couple, so they would be paramagnetic at all but the lowest temperatures."]}, "run_times": {"this_property": ["HSE06 single point with band energies (20 atoms, 18 k-points, bands at 4 k-points, spin-polarised): 65 s on 16 vCPUs (Intel Xeon).", "r²SCAN+U+rVV10 single point with independent-particle optics (20 atoms, 108 k-points, 196 bands, k·p interpolation between the k-points, spin-polarised): 3.1 min on 16 vCPUs (Intel Xeon).", "r²SCAN+U+rVV10 single point with independent-particle optics (20 atoms, 108 k-points, 1 k-point for the optics, 46 empty bands, spin-polarised): 38 s on 16 vCPUs (Intel Xeon).", "Together these used 77 vCPU-minutes."]}}